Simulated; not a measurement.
{"formula": "HgInGaSe4", "space_group": "I-4", "property": "refractive index and optical absorption", "method": {"name": "r²SCAN+rVV10 by independent particles, moved to HSE06's gap, without excitons, local fields, phonons or spin–orbit coupling", "program": "dft", "known_error": "In our tests on 54 crystals with direct gaps over 1.2 eV, it missed the refractive index measured below the gap by 3% on average, while Abbe numbers were about a quarter too high, and absorption near the edge was often only half the measured."}, "notes": ["If p, d or f levels of Hg form a band edge, spin–orbit coupling mixes them, which can shrink the spread between polarisations.", "The onsets share the error of HSE06's gap. In our tests on 150 semiconductors to which it gave 1 to 4 eV, HSE06 missed the measured gap by 0.3 eV on average, and was up to about 1 eV too narrow in ionic ones.", "The remaining notes are on the crystal's structure and ground state.", "The gap in r²SCAN+rVV10 is typically 20 to 30% too narrow, by our tests.", "With spin–orbit coupling a gap in r²SCAN+rVV10 is usually too narrow, so it needn't be nearer the real one than the gap without."], "caution": "Some of these results are doubtful; see the notes after them.", "structure": {"cell": {"a": 5.757, "c": 11.3}, "sites": [["Hg", "2a", 0, 0, 0], ["In", "2c", 0, 0.5, 0.25], ["Ga", "2b", 0, 0, 0.5], ["Se", "8g", 0.205, 0.2559, 0.6334]], "relaxed_in": "r²SCAN+rVV10", "starting_structure": "a calculated one from the Open Quantum Materials Database"}, "values": {"refractive_index_at_long_wavelengths": 2.75, "electronic_permittivity": 7.58, "refractive_index_at_589_nm": 3.09, "refractive_index_at_589_nm_by_polarisation": {"across c": 3.12, "along c": 3.05}, "birefringence_at_long_wavelengths": 0.07, "birefringence_at_589_nm": 0.068, "abbe_number": null, "onset_of_direct_absorption_at_1_per_μm_eV": 1.72, "onset_above_band_gap_eV": 0.04, "onset_of_direct_absorption_at_10_per_μm_eV": 2.86, "direct_absorption_at_589_nm_per_μm": 4.6, "efficiency_of_an_ideal_solar_cell_0.5_μm_thick_by_direct_absorption_percent": 27.5}, "ground_state": {"method": "r²SCAN+rVV10", "program": "dft", "energy_above_hull_meV_per_atom": 0, "magnetic_order": "none"}, "notes_on_the_results": {"notes": ["Every transition is moved up by 0.47 eV, which makes the least direct gap 1.68 eV, as in HSE06. That is also its band gap.", "The transition across r²SCAN+rVV10's least direct gap, at Γ, is allowed: its Kane energy 2|p|²/m is 6.61 eV, as a mean over polarisations (9.9 across c and 0.00 along c). That is summed over the 2 transitions within about 0.03 eV of the lowest. Another strong transition lies only 0.08 eV higher, and isn't counted.", "Some polarisation reaches 1 per μm at 1.70 eV, and at 1.78 eV all of them do, a spread of 0.08 eV. By axis, it is first reached at 1.70 eV across c and 1.78 eV along c.", "Up to 9 eV, the mean ε₂, smoothed by 0.1 eV, has peaks of 9.3 at 3.5 eV, 8.3 at 4.6 eV and 9.2 at 5.9 eV.", "Light of 589 nm lies above the direct gap, so the index there is the real part of a complex one, which we haven't tested and which can change fast with the wavelength. The mean index rises by 0.0960 from 656 to 486 nm, for an Abbe number of 21.8, which doesn't count, since the crystal absorbs at or near those wavelengths.", "Sunlight (AM1.5G) offers 23.2 mA/cm² above the band gap of 1.68 eV, of which a film 500 nm thick on a mirror, with no reflection at its front, absorbs 21.7. With only the radiative loss of a perfect absorber with that gap, a film's efficiency would be 27.5%.", "Spin–orbit coupling, which is left out, narrows the least direct gap by 0.15 eV, and may move the onsets by as much."]}, "run_times": {"this_property": ["HSE06 single point with band energies (7 atoms, 75 k-points, bands at 2 k-points): 36 s on 16 vCPUs (Intel Xeon).", "r²SCAN+rVV10 single point with independent-particle optics (7 atoms, 5×5×5 k-mesh, 90 bands, k·p interpolation between the k-points): 59 s on 4 vCPUs (Intel Xeon).", "r²SCAN+rVV10 single point with independent-particle optics (7 atoms, 5×5×5 k-mesh, 1 k-point for the optics, 12 empty bands): 46 s on 4 vCPUs (Intel Xeon).", "Together these used 17 vCPU-minutes."]}}